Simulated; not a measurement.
{"formula": "EuMg5Sb4", "space_group": "P-3m1", "property": "Mössbauer parameters", "of": {"nucleus": "121Sb"}, "method": {"name": "r²SCAN+rVV10", "program": "dft", "known_error": "In our tests its isomer shifts missed 16 measured ones by 0.5 mm/s on average, and its quadrupole couplings missed 83 measured ones of various elements, three of them Sb's, by 10% in the median."}, "notes": ["The parameters are for atoms at rest. Velocities are for the γ ray of 37.13 keV. The coupling is eQVzz, for the ground level's tabulated quadrupole moment Q of −543 mb (Stone, IAEA, INDC(NDS)-0833, 2021). A site's number counts its element's sites in the structure's order.", "The hyperfine field rests on the calculated magnetic order, leaves out its orbital and dipolar parts, and isn't given as a value. At Sb in Pd₂MnSb it was 15% too large (Phys. Rev. C 13, OSTI 7362589).", "The isomer shift is against InSb, from the density at the nucleus by a straight line that is fitted to the measured shifts of 16 sites. In our tests that line put InSb itself at +0.47 mm/s, and not at zero. How well it ranks similar crystals hasn't been tested.", "Spin–orbit coupling is left out, which can move the gradients at and beside Eu and Sb. In our tests it moved some heavy elements' by next to nothing, and Bi's in Bi₂Se₃ by over half.", "The gradients are those of the magnetic state, whose order, uneven filling of the orbitals or slight distortion can give a site a gradient or an asymmetry that the structure's symmetry forbids.", "The remaining notes are on the crystal's structure and ground state.", "r²SCAN can make the volume of a compound of divalent Eu 5% too small."], "caution": "The crystal's structure or ground state is in some doubt; see the notes after the results.", "values": {"sites": {"Sb1": {"isomer_shift_mm_per_s": 1.27, "quadrupole_coupling_mm_per_s": -0.5, "Vzz_1e21_V_per_m2": 1.14, "asymmetry": 0, "Vzz_axis": "along c (towards a neighbouring Mg)", "contact_hyperfine_field_T": null}, "Sb2": {"isomer_shift_mm_per_s": 1.58, "quadrupole_coupling_mm_per_s": -0.73, "Vzz_1e21_V_per_m2": 1.67, "asymmetry": 0, "Vzz_axis": "along c (towards a neighbouring Mg)", "contact_hyperfine_field_T": null}}, "mean_isomer_shift_mm_per_s": 1.42}, "structure": {"cell": {"a": 4.619, "c": 14.883}, "sites": [["Eu", "1a", 0, 0, 0], ["Mg", "1b", 0, 0, 0.5], ["Mg", "2d", "1/3", "2/3", 0.1938], ["Mg", "2d", "1/3", "2/3", 0.6742], ["Sb", "2d", "1/3", "2/3", 0.39], ["Sb", "2d", "1/3", "2/3", 0.8695]], "relaxed_in": "r²SCAN+rVV10", "starting_structure": "a calculated one, made by putting other elements into a structure from the Materials Project or the Crystallography Open Database and relaxing it with the learned potential PET-OMat"}, "ground_state": {"method": "r²SCAN+rVV10", "program": "dft", "energy_above_hull_meV_per_atom": 6, "magnetic_order": "ferromagnetic", "kind_of_order_is_decided_in_this_method": false}, "notes_on_the_results": {"notes": ["At Sb1 the calculation gives a contact hyperfine field of +0.4 T, counted as positive along the crystal's net spin moment.", "At Sb2 the calculation gives a contact hyperfine field of −13.5 T, counted as positive along the crystal's net spin moment.", "By Löwdin's projections, Sb1's valence shell holds 1.81 s and 4.95 p electrons, of which the p orbital along the axis of Vzz holds 1.63 electrons, and the two across it 1.66 each on average; Sb2's valence shell holds 1.63 s and 4.60 p electrons, of which the p orbital along the axis of Vzz holds 1.53 electrons, and the two across it 1.54 each on average. These counts move charge from anions to cations, so they compare only between sites with like neighbours, and to about 0.03 electron. In our tests an imbalance of under 0.2 electron followed the gradient poorly. In a few test crystals an s electron was worth about −19 mm/s of shift, and a p electron +1.", "The remaining notes are on the crystal's structure and ground state.", "The magnetic order is undecided, since the lowest states are too close to rank with confidence.", "r²SCAN puts europium's filled 4f states too high, which often closes a gap, and then makes its magnetic order unreliable. In that functional the crystal's electrons nearly fill whole bands, so the real one may well be a semiconductor.", "Spin–orbit coupling takes the ground state's density of states at the Fermi level from 0.08 to 0.32 per eV per atom.", "r²SCAN+rVV10 can choose the wrong magnetic order in a metal."]}, "run_times": {"this_property": ["r²SCAN+rVV10 single point with electric field gradients, 2 runs (10 atoms, spin-polarised): 49 s (960 k-points) and 2.3 min (1,800 k-points) on 16 vCPUs.", "r²SCAN+rVV10 single point (10 atoms, 432 k-points, spin-polarised): 41 s on 16 vCPUs (Intel Xeon).", "Together these used 61 vCPU-minutes."]}}